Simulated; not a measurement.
{"formula": "Sr2ZnRuO6", "space_group": "C2/m", "property": "electronic permittivity and Born charges", "method": {"name": "HSE06 perturbation theory, with the ions held, on the structure from r²SCAN, in its magnetic order", "program": "dft", "known_error": "In our tests of HSE06 on 15 magnetic insulators, beside four in which it gave no value or didn't finish, the electronic permittivity was typically 6% from the measured one, and no crystal's mean error was much over 10%, except in two compounds of Eu, whose values were 20 and 51% too high, but no tested crystal had a moment on a 4d or 5d metal."}, "notes": ["HSE06, or a U, can also open a gap in a crystal that is really a metal, and an insulator's response then doesn't apply to it.", "The indices and the reflectance, at normal incidence, hold well below the gap and above the vibrations, and the polarisability is by Clausius and Mossotti's relation. A single permittivity is a mean over directions, and the single index and the reflectance follow from the mean electronic permittivity. The principal indices are listed lowest first, and the birefringence is their spread.", "Tensors have x along a and y in the plane of a and b, and a Born tensor is that of the atom at its site's listed position, with a row for each direction of the field. An element's sites are numbered in the structure's order.", "The structure's stability wasn't tested in HSE06.", "The remaining notes are on the crystal's structure and ground state.", "Without a U, r²SCAN can turn an insulating oxide or halide with moments into a metal.", "r²SCAN can give a metal moments that are too large, or that the real one lacks, and can choose the wrong order."], "caution": "Some of these results are doubtful; see the notes after them.", "structure": {"cell": {"a": 9.626, "b": 5.556, "c": 5.621, "beta": 125.56}, "sites": [["Sr", "4i", 0.2502, 0, 0.7479], ["Zn", "2a", 0, 0, 0], ["Ru", "2d", 0, 0.5, 0.5], ["O", "4i", 0.2591, 0, 0.2064], ["O", "8j", 0.0279, 0.2579, 0.2883]], "relaxed_in": "r²SCAN", "starting_structure": "a calculated one from the Alexandria database"}, "values": {"electronic_permittivity": 6.43, "refractive_index": 2.54, "principal_refractive_indices": [2.452, 2.465, 2.685], "birefringence": 0.233, "reflectance_below_the_gap": 0.189, "electronic_polarisability_Å3_per_formula_unit": 18.8, "electronic_permittivity_tensor": [[6.48, 0, 0.54], [0, 6.01, 0], [0.54, 0, 6.81]], "born_charges_e": [{"site": "Sr", "mean": 2.55, "tensor": [[2.56, 0, 0.08], [0, 2.51, 0], [-0.14, 0, 2.58]]}, {"site": "Zn", "mean": 3.68, "tensor": [[3.71, 0, -0.31], [0, 3.59, 0], [0.46, 0, 3.74]]}, {"site": "Ru", "mean": 7.4, "tensor": [[7.16, 0, 0.4], [0, 7.67, 0], [0.44, 0, 7.36]]}, {"site": "O1", "mean": -2.74, "tensor": [[-2.98, 0, -1.33], [0, -2.17, 0], [-1.41, 0, -3.08]]}, {"site": "O2", "mean": -2.67, "tensor": [[-2.51, 0.91, 0.6], [1.05, -2.98, -0.98], [0.55, -0.92, -2.53]]}]}, "ground_state": {"method": "r²SCAN", "program": "dft", "energy_above_hull_meV_per_atom": 11, "magnetic_order": "ferromagnetic"}, "notes_on_the_results": {"notes": ["The crystal has no gap in r²SCAN, and a separate run found one of 0.61 eV in HSE06.", "Where the gap without exact exchange is narrow or closed, as it is here, HSE06's electronic permittivity can be far off.", "The remaining notes are on the crystal's structure and ground state.", "The ground state leaves out spin–orbit coupling, which is strong on Ru, and can change or remove the moments, and with them the order and any gap."]}, "run_times": {"this_property": ["HSE06 single point (10 atoms, 4×4×4 k-mesh, spin-polarised): 16 s on 16 vCPUs (AMD EPYC).", "HSE06 DFPT permittivity and Born charges with their ground state (10 atoms, 4×4×4 k-mesh, further k-points of its own for the field's response, spin-polarised): 15 min on 16 vCPUs (AMD EPYC).", "Together these used 4.1 vCPU-hours."]}}